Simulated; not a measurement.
{"formula": "Y5ScP6", "space_group": "C2/m", "property": "Bader charges", "method": {"name": "r²SCAN, with Bader's analysis of the density", "program": "our DFT code", "known_error": "In our tests on over 100 crystals, our DFT code's and VASP's mean charges of an element differed by 0.01 e in the median, and by about 0.3 e at most, in perchlorates, where our DFT code's match a calculation with all the electrons."}, "notes": ["A Bader charge is not an oxidation state: in a salt it's usually smaller, and in an alloy it also counts how the atoms share the space.", "Our own script averages the atoms' charges, and gives any maximum of the density on a bond between two like atoms of a non-metal or metalloid to those atoms.", "Electrons between the atoms, as in an electride, count as an atom's unless the density has a maximum there."], "structure": {"cell": {"a": 6.891, "b": 11.938, "c": 6.892, "beta": 109.49}, "sites": [["Y", "2a", 0, 0, 0], ["Y", "4g", 0, 0.3322, 0], ["Y", "4h", 0, 0.1663, 0.5], ["Sc", "2d", 0, 0.5, 0.5], ["P", "4i", 0.2565, 0, 0.7455], ["P", "8j", 0.2444, 0.3372, 0.7449]], "relaxed_in": "r²SCAN", "starting_structure": "a calculated one from the Alexandria database"}, "values": {"mean_charges_e": {"Y": 1.85, "Sc": 1.75, "P": -1.84}, "mean_basin_volumes_Å3": {"Y": 14.9, "Sc": 11.2, "P": 30.3}}, "ground_state": {"method": "r²SCAN", "program": "our DFT code", "energy_above_hull_meV_per_atom": 17, "magnetic_order": "none"}, "run_times": {"this_property": ["Our DFT code, r²SCAN single point with Bader charges (12 atoms, 7×7×7 k-mesh): 11 s on 16 vCPUs (AMD EPYC)."]}}